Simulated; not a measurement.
{"formula": "Ba2InAlO5", "space_group": "P6_3/mmc", "property": "a calculation that gave no result", "of": {"calculation": "a search for hops corrected by DFT", "settings": {"ion": "O", "by": "interstitial", "charge": 0, "directions": 1}}, "method": {"name": "a search for hops corrected by DFT, for the crystal as relaxed in r²SCAN", "program": "UPET 0.3.1, and the DFT code"}, "notes": ["The remaining notes are on the crystal's structure and ground state.", "A real form can lie above another if it is made at high pressure or temperature. DFT can also misrank two forms, as r²SCAN puts rutile above anatase, and hcp Co above bcc.", "The gap of an oxide of Zn, Cd, In or tetravalent Sn in r²SCAN is often half the real one."], "structure": {"cell": {"a": 5.86, "c": 19.765}, "sites": [["Ba", "2a", 0, 0, 0], ["Ba", "2c", "1/3", "2/3", 0.25], ["Ba", "4f", "1/3", "2/3", 0.6057], ["In", "4f", "1/3", "2/3", 0.0667], ["Al", "4e", 0, 0, 0.1631], ["O", "2b", 0, 0, 0.25], ["O", "6g", 0.5, 0, 0], ["O", "12k", 0.1633, 0.3266, 0.1338]], "relaxed_in": "r²SCAN", "starting_structure": "a measured one from the Crystallography Open Database"}, "ground_state": {"method": "r²SCAN", "program": "dft", "energy_above_hull_meV_per_atom": 18, "magnetic_order": "none"}, "notes_on_the_results": {"notes": ["No barrier is given for interstitial O in a neutral cell, since DFT didn't settle the saddle in 10 steps from the learned potential's structure. The search ran in the learned potential PET-MAD, in a supercell of 108 atoms that repeats every 10.1 Å, with the crystal's lattice held. The supercell is neutral, but its interstitial may pass charge to the crystal's bands, and a real one may be charged. In PET-MAD the perfect supercell is slightly unstable: relaxed from small random shifts, its atoms end up to 0.42 Å from their sites, and its energy falls by 5.0 meV per atom, or 0.54 eV in all. The hops are those of the distorted supercell, with one of each kind standing for the rest. As the potential relaxes it in this supercell, without DFT, the interstitial can rest in several forms. Form A is at (0.67, 0.33, 0.25), with 5 Ba at 2.63 to 2.76 Å, 6 Al at 3.79 to 3.89 Å and 9 O at 3.22 to 3.75 Å. Form B, which is 0.53 eV higher, is at (0.30, 0.15, 0.25), with 2 Al at 2.03 Å, 2 Ba at 2.68 to 2.73 Å and 5 O at 2.45 to 2.85 Å. Form C, which is 0.61 eV higher, is a pair of O atoms 3.09 Å apart that share one O1 site. Form D, which is 0.62 eV higher, is spread out, with 3 O atoms off their sites in place of 2, whose sites span 5.86 Å. Form E, which is 0.69 eV higher, is at (0.34, 0.05, 0.20), with 1 Al at 2.09 Å and 1 O at 1.51 Å. Form F, which is 0.73 eV higher, is a pair of O atoms 3.00 Å apart that share one O1 site. In r²SCAN, form F is the lowest, and form A is 0.15 eV higher and form B is 0.84 eV higher. Energies are counted from the interstitial's lowest form, and the potential's values, in the same supercell, are in brackets. Those values, all of the potential's other figures below and the lengths of the hops come from structures that the potential relaxed and DFT didn't. The potential's figures are counted from its own lowest form, which it puts 0.73 eV below the one that is lowest in r²SCAN. The interstitial's hops calculated in r²SCAN are one from form F to form B, in which 2 atoms move together, by 1.14 and 1.08 Å, with its saddle at 0.04 eV (0.75); one from form A to form B, of 1.84 Å along ⟨1 −1 0⟩, at 0.57 eV (0.54); one from form F to form B, of 2.06 Å, at 0.68 eV (0.55). DFT's steps broke off before they had settled the saddle at 0.57 eV and the saddle at 0.68 eV, so each of those energies is only the last step's, and is no result. The potential's own energies, on structures that it relaxed and DFT didn't, give 0.75 eV in this supercell. Taken as they stand, DFT's give a path in the ab plane at 0.84 eV. That figure comes from a run that broke down, so it is no result. The potential's own figures are also in doubt, since the top of a hop that may decide the barrier changes from 0.75 to 1.55 eV between supercells of 108 and 324 atoms. Within one search, any second potential only recalculates the energies, with no atom moved, and its figures aren't given here.", "The remaining notes are on the crystal's structure and ground state.", "The crystal lies 18 meV per atom above another structure of this formula, one built by analogy with a form of Ba₂InGaO₅, in space group Imma."]}, "run_times": {"this_calculation": ["The learned potential PET-MAD, relaxations and nudged elastic bands for an interstitial's hops, then single points of the smaller cell in PET-OMat (109 atoms, at least 14 paths, minima and saddles relaxed again with 325 atoms): 4.2 h on 16 vCPUs (AMD EPYC).", "The learned potential PET-MAD, finite-difference Hessian to precondition DFT's steps, 6 runs (109 atoms): 87 s to 1.8 min each on 4 vCPUs (Intel Xeon), summing to 9.6 min.", "r²SCAN single point, 30 runs (109 atoms, 1 k-point, spin-polarised): 16 to 72 s each on 16 vCPUs, summing to 19 min.", "Together these used 74 vCPU-hours."]}}